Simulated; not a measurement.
{"series": "Crystals in Fm-3m with 2 Cu, 1 Zr and 1 X in the primitive cell: Hall coefficients", "what_changes": "the element X, and at times its site or the structure's type", "about": "These values are gathered from the members' own records, and the series may have further members that aren't given here. A pair of members is compared in the methods that have both. The methods disagree on it if two put it in opposite orders, each by more than any stated margin, and it's otherwise too close to tell if one is within that margin. Signs are counted likewise. A percentage is null where the mean size is within the margin. Agreement between methods doesn't show that they're right.", "quantities": [{"quantity": "the mean weak-field Hall coefficient at 295 K, for equal mean free paths, in 1e-10 m³/C", "methods_and_checks": ["Plane-wave PAW DFT, on perfect crystals at zero pressure, some of which may really be disordered, or stable only at another pressure or temperature. The main method is r²SCAN. Every method takes the main one's 0 K lattice. The transport is semiclassical, and the scattering isn't calculated: all states are assumed to have equal paths. The mean is a third of the Hall tensor's trace, and is negative for electrons. Our Hall coefficients missed their lab check, which was fixed beforehand for equal paths. In 15 nonmagnetic compounds at room temperature, two of them silicides and none an aluminide, the main method's differed from the measured ones by a median 59%, with one sign wrong, and 5 of 14 elements' signs were wrong too. For equal times the compounds' differed by 57%, with no sign wrong. With the phonons' own scattering they differed by 39%, with no sign wrong, in the 14 that gave a value. Most of the measurements are of films or were read off figures, and three doubtful ones were left out. Other studies of three of our worst misses, which we looked for only afterwards, differ from those used by up to tenfold and lie nearer to ours, so these figures may overstate our errors up to twofold."], "members": [{"member": "Cu2ZrAl (Fm-3m)", "r²SCAN": -2.02, "PBEsol": -2.03, "LAK": -1.96, "HSE06": -1.83, "r²SCAN with spin–orbit coupling": -2.02}, {"member": "ZrCu2Zn (Fm-3m)", "r²SCAN": 3.45, "PBEsol": 3.38, "LAK": 3.59, "HSE06": 3.81, "r²SCAN with spin–orbit coupling": 3.45}, {"member": "ZrCu2Cd (Fm-3m)", "r²SCAN": 3.74, "PBEsol": 3.69, "LAK": 3.88, "HSE06": 4.15, "r²SCAN with spin–orbit coupling": 3.76}, {"member": "Cu2ZrIn (Fm-3m)", "r²SCAN": -2.27, "PBEsol": -2.27, "LAK": -2.19, "HSE06": -2.03, "r²SCAN with spin–orbit coupling": -2.27}], "agreement": {"margin": 0.05, "all methods": {"on_each_member's_sign": {"agree": 4, "disagree": 0}, "on_each_pair's_order": {"agree": 6, "disagree": 0}}, "PBEsol against r²SCAN": {"on_each_member's_sign": {"agree": 4, "disagree": 0}, "on_each_pair's_order": {"agree": 6, "disagree": 0}, "mean_difference": -0.0325, "mean_absolute_difference_as_percent_of_the_mean_size": 1.1, "mean_absolute_difference_in_changes_between_members_as_percent_of_their_mean_size": 1.1}, "LAK against r²SCAN": {"on_each_member's_sign": {"agree": 4, "disagree": 0}, "on_each_pair's_order": {"agree": 6, "disagree": 0}, "mean_difference": 0.105, "mean_absolute_difference_as_percent_of_the_mean_size": 3.7, "mean_absolute_difference_in_changes_between_members_as_percent_of_their_mean_size": 1.3}, "HSE06 against r²SCAN": {"on_each_member's_sign": {"agree": 4, "disagree": 0}, "on_each_pair's_order": {"agree": 6, "disagree": 0}, "mean_difference": 0.3, "mean_absolute_difference_as_percent_of_the_mean_size": 10.5, "mean_absolute_difference_in_changes_between_members_as_percent_of_their_mean_size": 3.3}, "r²SCAN with spin–orbit coupling against r²SCAN": {"on_each_member's_sign": {"agree": 4, "disagree": 0}, "on_each_pair's_order": {"agree": 6, "disagree": 0}, "mean_difference": 0.005, "mean_absolute_difference_as_percent_of_the_mean_size": 0.2, "mean_absolute_difference_in_changes_between_members_as_percent_of_their_mean_size": 0.3}}}, {"quantity": "the mean weak-field Hall coefficient at 295 K, for equal relaxation times, in 1e-10 m³/C", "methods_and_checks": ["Plane-wave PAW DFT, on perfect crystals at zero pressure, some of which may really be disordered, or stable only at another pressure or temperature. The main method is r²SCAN. Every method takes the main one's 0 K lattice. The transport is semiclassical, and the scattering isn't calculated: all states are assumed to have equal times. The mean is a third of the Hall tensor's trace, and is negative for electrons. Our Hall coefficients missed their lab check, which was fixed beforehand for equal paths. In 15 nonmagnetic compounds at room temperature, two of them silicides and none an aluminide, the main method's differed from the measured ones by a median 59%, with one sign wrong, and 5 of 14 elements' signs were wrong too. For equal times the compounds' differed by 57%, with no sign wrong. With the phonons' own scattering they differed by 39%, with no sign wrong, in the 14 that gave a value. Most of the measurements are of films or were read off figures, and three doubtful ones were left out. Other studies of three of our worst misses, which we looked for only afterwards, differ from those used by up to tenfold and lie nearer to ours, so these figures may overstate our errors up to twofold."], "members": [{"member": "Cu2ZrAl (Fm-3m)", "r²SCAN": -2.24, "PBEsol": -2.27, "LAK": -2.17, "HSE06": -2.05, "r²SCAN with spin–orbit coupling": -2.24}, {"member": "ZrCu2Zn (Fm-3m)", "r²SCAN": 1.05, "PBEsol": 1.12, "LAK": 0.975, "HSE06": 1.36, "r²SCAN with spin–orbit coupling": 1.06}, {"member": "ZrCu2Cd (Fm-3m)", "r²SCAN": 0.975, "PBEsol": 1.03, "LAK": 0.933, "HSE06": 1.18, "r²SCAN with spin–orbit coupling": 1.01}, {"member": "Cu2ZrIn (Fm-3m)", "r²SCAN": -2.42, "PBEsol": -2.44, "LAK": -2.34, "HSE06": -2.19, "r²SCAN with spin–orbit coupling": -2.42}], "agreement": {"margin": 0.05, "all methods": {"on_each_member's_sign": {"agree": 4, "disagree": 0}, "on_each_pair's_order": {"agree": 5, "disagree": 0, "too_close_to_tell": 1}}, "PBEsol against r²SCAN": {"on_each_member's_sign": {"agree": 4, "disagree": 0}, "on_each_pair's_order": {"agree": 6, "disagree": 0}, "mean_difference": 0.0188, "mean_absolute_difference_as_percent_of_the_mean_size": 2.6, "mean_absolute_difference_in_changes_between_members_as_percent_of_their_mean_size": 2.8}, "LAK against r²SCAN": {"on_each_member's_sign": {"agree": 4, "disagree": 0}, "on_each_pair's_order": {"agree": 5, "disagree": 0, "too_close_to_tell": 1}, "mean_difference": 0.00825, "mean_absolute_difference_as_percent_of_the_mean_size": 4.0, "mean_absolute_difference_in_changes_between_members_as_percent_of_their_mean_size": 4.2}, "HSE06 against r²SCAN": {"on_each_member's_sign": {"agree": 4, "disagree": 0}, "on_each_pair's_order": {"agree": 6, "disagree": 0}, "mean_difference": 0.234, "mean_absolute_difference_as_percent_of_the_mean_size": 14.0, "mean_absolute_difference_in_changes_between_members_as_percent_of_their_mean_size": 2.8}, "r²SCAN with spin–orbit coupling against r²SCAN": {"on_each_member's_sign": {"agree": 4, "disagree": 0}, "on_each_pair's_order": {"agree": 5, "disagree": 0, "too_close_to_tell": 1}, "mean_difference": 0.0113, "mean_absolute_difference_as_percent_of_the_mean_size": 0.7, "mean_absolute_difference_in_changes_between_members_as_percent_of_their_mean_size": 0.8}}}, {"quantity": "the mean weak-field Hall coefficient at 295 K, for the phonons' own scattering, in 1e-10 m³/C", "methods_and_checks": ["Plane-wave PAW DFT, on perfect crystals at zero pressure, some of which may really be disordered, or stable only at another pressure or temperature. The main method is r²SCAN. The linearised Boltzmann equation was solved at 295 K, at each functional's own 0 K lattice and without spin–orbit coupling, with harmonic phonons and their couplings from density-functional perturbation theory. It leaves out thermal expansion, anharmonicity, defects and all other scattering. The mean is a third of the Hall tensor's trace, and is negative for electrons. Our Hall coefficients missed their lab check, which was fixed beforehand for equal paths. In 15 nonmagnetic compounds at room temperature, two of them silicides and none an aluminide, the main method's differed from the measured ones by a median 59%, with one sign wrong, and 5 of 14 elements' signs were wrong too. For equal times the compounds' differed by 57%, with no sign wrong. With the phonons' own scattering they differed by 39%, with no sign wrong, in the 14 that gave a value. Most of the measurements are of films or were read off figures, and three doubtful ones were left out. Other studies of three of our worst misses, which we looked for only afterwards, differ from those used by up to tenfold and lie nearer to ours, so these figures may overstate our errors up to twofold."], "members": [{"member": "Cu2ZrAl (Fm-3m)", "r²SCAN": -2.2, "PBEsol": -2.24, "RPBE": -2.41}, {"member": "ZrCu2Zn (Fm-3m)", "note": "In r²SCAN and PBEsol the program warned that its phonons hadn't converged with their meshes.", "r²SCAN": 1.1, "PBEsol": 1.14, "RPBE": 1.31}, {"member": "ZrCu2Cd (Fm-3m)", "r²SCAN": 1.72, "PBEsol": 1.77, "RPBE": 1.93}, {"member": "Cu2ZrIn (Fm-3m)", "r²SCAN": -2.42, "PBEsol": -2.43, "RPBE": -2.71}], "agreement": {"margin": 0.05, "all methods": {"on_each_member's_sign": {"agree": 4, "disagree": 0}, "on_each_pair's_order": {"agree": 6, "disagree": 0}}, "PBEsol against r²SCAN": {"on_each_member's_sign": {"agree": 4, "disagree": 0}, "on_each_pair's_order": {"agree": 6, "disagree": 0}, "mean_difference": 0.01, "mean_absolute_difference_as_percent_of_the_mean_size": 1.9, "mean_absolute_difference_in_changes_between_members_as_percent_of_their_mean_size": 2.0}, "RPBE against r²SCAN": {"on_each_member's_sign": {"agree": 4, "disagree": 0}, "on_each_pair's_order": {"agree": 6, "disagree": 0}, "mean_difference": -0.02, "mean_absolute_difference_as_percent_of_the_mean_size": 12.4, "mean_absolute_difference_in_changes_between_members_as_percent_of_their_mean_size": 12.2}}}, {"quantity": "the transverse magnetoresistance at 295 K, in 10 T and for a path of 10 nm, in %", "methods_and_checks": ["Plane-wave PAW DFT, on perfect crystals at zero pressure, some of which may really be disordered, or stable only at another pressure or temperature. The main method is r²SCAN. Every method takes the main one's 0 K lattice. The transport is semiclassical, and the scattering isn't calculated: all states are assumed to have equal paths. It's a mean over three axes at right angles, and has no lab check."], "members": [{"member": "Cu2ZrAl (Fm-3m)", "r²SCAN": 0.19, "PBEsol": 0.19, "LAK": 0.18, "HSE06": 0.19, "r²SCAN with spin–orbit coupling": 0.19}, {"member": "ZrCu2Zn (Fm-3m)", "r²SCAN": 0.94, "PBEsol": 1.0, "LAK": 0.88, "HSE06": 1.1, "r²SCAN with spin–orbit coupling": 0.94}, {"member": "ZrCu2Cd (Fm-3m)", "r²SCAN": 0.95, "PBEsol": 1.0, "LAK": 0.91, "HSE06": 1.1, "r²SCAN with spin–orbit coupling": 0.92}, {"member": "Cu2ZrIn (Fm-3m)", "r²SCAN": 0.2, "PBEsol": 0.21, "LAK": 0.19, "HSE06": 0.2, "r²SCAN with spin–orbit coupling": 0.2}], "agreement": {"margin": 0.01, "all methods": {"on_each_member's_sign": {"agree": 4, "disagree": 0}, "on_each_pair's_order": {"agree": 4, "disagree": 1, "too_close_to_tell": 1}}, "PBEsol against r²SCAN": {"on_each_member's_sign": {"agree": 4, "disagree": 0}, "on_each_pair's_order": {"agree": 4, "disagree": 0, "too_close_to_tell": 2}, "mean_difference": 0.03, "mean_absolute_difference_as_percent_of_the_mean_size": 5.3, "mean_absolute_difference_in_changes_between_members_as_percent_of_their_mean_size": 7.3}, "LAK against r²SCAN": {"on_each_member's_sign": {"agree": 4, "disagree": 0}, "on_each_pair's_order": {"agree": 4, "disagree": 0, "too_close_to_tell": 2}, "mean_difference": -0.03, "mean_absolute_difference_as_percent_of_the_mean_size": 5.3, "mean_absolute_difference_in_changes_between_members_as_percent_of_their_mean_size": 6.0}, "HSE06 against r²SCAN": {"on_each_member's_sign": {"agree": 4, "disagree": 0}, "on_each_pair's_order": {"agree": 4, "disagree": 0, "too_close_to_tell": 2}, "mean_difference": 0.0775, "mean_absolute_difference_as_percent_of_the_mean_size": 13.6, "mean_absolute_difference_in_changes_between_members_as_percent_of_their_mean_size": 20.9}, "r²SCAN with spin–orbit coupling against r²SCAN": {"on_each_member's_sign": {"agree": 4, "disagree": 0}, "on_each_pair's_order": {"agree": 4, "disagree": 0, "too_close_to_tell": 2}, "mean_difference": -0.0075, "mean_absolute_difference_as_percent_of_the_mean_size": 1.3, "mean_absolute_difference_in_changes_between_members_as_percent_of_their_mean_size": 3.0}}}]}